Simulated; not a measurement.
{"formula": "Cu2VO3(PO4)", "space_group": "Cm", "property": "a calculation that gave no result", "of": {"calculation": "magnetocrystalline anisotropy", "settings": {"functional": "r2SCAN", "self-consistent": false}}, "method": {"name": "magnetocrystalline anisotropy, for the crystal as relaxed in r²SCAN+U (U = 3 eV on Cu and 1 eV on V)", "program": "dft"}, "notes": ["The remaining notes are on the crystal's structure and ground state.", "In our tests on ten oxides and oxychlorides of divalent Cu, the gap in r²SCAN with a U missed measured ones by 0.4 eV on average, and was from 1.0 too narrow to 0.4 too wide.", "r²SCAN+U can choose the wrong magnetic order, or give one to a crystal that really has none."], "caution": "The crystal's structure or ground state is in some doubt; see the notes after the results.", "structure": {"cell": {"a": 7.196, "b": 8.136, "c": 4.819, "beta": 111.37}, "sites": [["Cu", "4b", 0, 0.1844, 0], ["V", "2a", 0.3041, 0, 0.599], ["P", "2a", 0.7054, 0, 0.4124], ["O", "2a", 0.1121, 0, 0.2553], ["O", "2a", 0.5271, 0, 0.5253], ["O", "2a", 0.895, 0, 0.7033], ["O", "4b", 0.1982, 0.3442, 0.2354], ["O", "4b", 0.2937, 0.1659, 0.7965]], "relaxed_in": "r²SCAN+U (U = 3 eV on Cu and 1 eV on V)", "starting_structure": "a calculated one from the Open Quantum Materials Database"}, "ground_state": {"method": "r²SCAN+U", "program": "dft", "energy_above_hull_meV_per_atom": 12, "magnetic_order": "antiferromagnetic"}, "notes_on_the_results": {"notes": ["The anisotropy is not settled, since second variation couldn't be solved, and self-consistent runs alone aren't made for an order of so low a symmetry. The finest k-mesh has 45 points, with a smearing of 0.05 eV.", "The remaining notes are on the crystal's structure and ground state.", "The crystal's relaxation moved far from the starting structure."]}, "run_times": {"this_calculation": ["r²SCAN single point with force-theorem magnetic anisotropy, stopped by an error (22 atoms, 45 k-points, spin-polarised): 53 s on 16 vCPUs (AMD EPYC).", "r²SCAN single point (22 atoms, 45 k-points, spin-polarised): 50 s on 4 vCPUs (AMD EPYC).", "pymatgen, Ewald sums of magnetic dipoles: 1 s on 4 vCPUs (Intel Xeon).", "Together these used 18 vCPU-minutes."]}}